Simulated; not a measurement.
{"formula": "Cs2ThMo3O12", "space_group": "Pnnm", "property": "spin–orbit splittings at the band edges", "method": {"name": "r²SCAN with spin–orbit coupling", "program": "dft", "known_error": "In our tests on 11 semiconductors with no atom heavier than tellurium, r²SCAN's split-off energies were typically 5% under the measured ones (in Carrier and Wei, arXiv:cond-mat/0403409), while its gaps are usually too narrow, and its spin splittings have had only one test against measurement (Sakano et al., arXiv:1205.3005)."}, "notes": ["The bands, and so the gap, were made self-consistent with spin–orbit coupling, with no atom moved.", "The crystal has an inversion, which with time reversal keeps every level twofold, so no band's spins are split.", "Coordinates of k are in the reciprocal axes of the conventional cell.", "The remaining notes are on the crystal's structure and ground state.", "In a wide-gap oxide of Ti, V, Nb, Ta, Mo or W, the gap in r²SCAN is typically 0 to 15% below the measured edge of absorption, by our tests."], "values": {"r²SCAN_gap_without_the_coupling_eV": 3.98, "r²SCAN_gap_with_the_coupling_eV": 3.97, "valence_top_at": "Γ", "conduction_bottom_at": "near k = (0.33, 0.33, 0.5)", "valence_spin_splitting_meV": 0, "valence_spin_splitting_coefficient_α_eV_Å": 0, "conduction_spin_splitting_meV": 0, "conduction_spin_splitting_coefficient_α_eV_Å": 0}, "structure": {"cell": {"a": 5.259, "b": 9.823, "c": 27.043}, "sites": [["Cs", "4e", 0, 0, 0.2462], ["Cs", "4f", 0, 0.5, 0.4219], ["Th", "4e", 0, 0, 0.42], ["Mo", "4g", 0.0062, 0.3027, 0], ["Mo", "8h", 0.0051, 0.7006, 0.1479], ["O", "4g", 0.1191, 0.8583, 0], ["O", "4g", 0.254, 0.5724, 0], ["O", "8h", 0.1347, 0.1412, 0.1435], ["O", "8h", 0.1366, 0.6981, 0.2062], ["O", "8h", 0.2134, 0.3185, 0.0517], ["O", "8h", 0.2411, 0.4304, 0.145], ["O", "8h", 0.2431, 0.1885, 0.399]], "relaxed_in": "r²SCAN", "starting_structure": "a measured one from the Crystallography Open Database"}, "ground_state": {"method": "r²SCAN", "program": "dft", "energy_above_hull_meV_per_atom": 0, "magnetic_order": "none"}, "notes_on_the_results": {"notes": ["Without the coupling, neither edge is a threefold level that lies clear of the other bands, so no split-off energy is given."]}, "run_times": {"this_property": ["r²SCAN+SOC single point with band energies (72 atoms, 15 k-points, with a search for the band edges over many further k-points): 3.8 min on 16 vCPUs (Intel Xeon)."]}}